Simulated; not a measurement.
{"formula": "VNiSi", "space_group": "Pnma", "property": "vacancy", "of": {"defect": "Ni vacancy", "charge": 0}, "method": {"name": "r²SCAN supercell, relaxed in a fixed cell", "program": "dft", "known_error": "In 25 pure metals the vacancy's energy was 0.3 eV from the measured one on average and up to 1.1 eV off; no alloy or metallic compound was checked, and of magnetic compounds only two oxides, whose O vacancies were 0.3 and 0.9 eV too high."}, "notes": ["It is in an antiferromagnetic supercell of 72 atoms that repeats every 9.7 Å.", "In the compound the chemical potential of Ni is at most its element's, and wherever it is lower, the vacancy costs less by as much.", "The remaining notes are on the crystal's structure and ground state.", "r²SCAN can give a metal moments that are too large, or that the real one lacks, and can choose the wrong order."], "structure": {"cell": {"a": 5.912, "b": 3.616, "c": 6.841}, "sites": [["V", "4c", 0.0251, 0.25, 0.1755], ["Ni", "4c", 0.145, 0.25, 0.56], ["Si", "4c", 0.2666, 0.25, 0.8748]], "relaxed_in": "r²SCAN", "starting_structure": "a calculated one from the Materials Project"}, "values": {"formation_energy_with_its_atom_put_in_its_element_eV": 2.18, "the_same_with_no_atom_moved_eV": 2.48, "element_as": "ferromagnetic fcc Ni (space group Fm-3m)", "change_of_net_moment_muB": 0.2}, "ground_state": {"method": "r²SCAN", "program": "dft", "energy_above_hull_meV_per_atom": 0, "magnetic_order": "antiferromagnetic"}, "notes_on_the_results": {"notes": ["Relaxing moves the nearest atoms: 4 Si by 0.15 Å inwards on average; 2 Ni by 0.06 Å outwards.", "A learned potential (PET-OMat) gave DFT its first guess, and found no other low minimum by pushing the atoms around this vacancy."]}, "run_times": {"this_property": ["The learned potential PET-OMat, relaxations of a supercell with a vacancy (71 atoms, 1 defect position): 22 s on 16 vCPUs (AMD EPYC).", "r²SCAN relaxation in a fixed cell, 2 runs (18 k-points, spin-polarised, 4 steps): 86 s (72 atoms) and 94 s (71 atoms) on 16 vCPUs (AMD EPYC).", "r²SCAN single point, 4 runs (spin-polarised): from 13 s (12 atoms, 108 k-points) to 13 min (71 atoms, 180 k-points) on 16 vCPUs (Intel Xeon), summing to 17 min.", "Together these used 5.4 vCPU-hours.", "Its runs, timed or not, include those on the perfect crystal, but not any shared ones behind its element's energy."]}}